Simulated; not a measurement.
{"formula": "Sc4GaS2", "space_group": "Cmcm", "property": "electric field gradients and quadrupole couplings", "method": {"name": "r²SCAN", "program": "dft", "known_error": "In our tests on 74 crystals, 83 quadrupole couplings of various elements lay typically 10% from the measured ones, and within 25% four times in five, though small ones can be far off."}, "notes": ["The gradients are for atoms at rest. Vzz is the tensor's principal value of largest size. A coupling is the size of eQVzz/h, for the isotope's tabulated quadrupole moment Q (Stone, IAEA, INDC(NDS)-0833, 2021). A site's number counts its element's sites in the structure's order."], "caution": "Some of these results are doubtful; see the notes after them.", "structure": {"cell": {"a": 3.635, "b": 12.151, "c": 12.416}, "sites": [["Sc", "4a", 0, 0, 0], ["Sc", "4c", 0, 0.4347, 0.25], ["Sc", "8f", 0, 0.2701, 0.6216], ["Ga", "4c", 0, 0.1063, 0.25], ["S", "8f", 0, 0.3642, 0.0589]], "relaxed_in": "r²SCAN", "starting_structure": "a calculated one from the Alexandria database"}, "values": {"sites": {"Sc1": {"Vzz_1e21_V_per_m2": 1.44, "asymmetry": 0.19, "isotope": "45Sc", "quadrupole_coupling_size_MHz": 7.65, "highest_NQR_line_MHz": 1.63}, "Sc2": {"Vzz_1e21_V_per_m2": -1.03, "asymmetry": 0.92, "isotope": "45Sc", "quadrupole_coupling_size_MHz": 5.5, "highest_NQR_line_MHz": 1.07}, "Sc3": {"Vzz_1e21_V_per_m2": -1.81, "asymmetry": 0.07, "isotope": "45Sc", "quadrupole_coupling_size_MHz": 9.62, "highest_NQR_line_MHz": 2.06}, "Ga": {"Vzz_1e21_V_per_m2": 2.91, "asymmetry": 0.75, "Vzz_axis": "along a", "isotope": "69Ga", "quadrupole_coupling_size_MHz": 12.0, "highest_NQR_line_MHz": 6.55}, "S": {"Vzz_1e21_V_per_m2": -0.93, "asymmetry": 0.49, "isotope": "33S", "quadrupole_coupling_size_MHz": 1.56, "highest_NQR_line_MHz": 0.811}}}, "ground_state": {"method": "r²SCAN", "program": "dft", "energy_above_hull_meV_per_atom": 3, "magnetic_order": "none"}, "notes_on_the_results": {"notes": ["By Löwdin's projections, Ga's p orbital along the axis of Vzz holds 0.86 electrons, and the two across it 1.04 each on average. These counts move charge from anions to cations, so they compare only between sites with like neighbours, and to about 0.03 electron. In our tests an imbalance of under 0.2 electron followed the gradient poorly.", "At Sc1, Sc2, Sc3 and S, a coarser mesh of k-points may change the gradient by up to a quarter, or by 0.04 × 10²¹ V/m² where it is small.", "Where the asymmetry is near 1, Vzz's sign and axis say little."]}, "run_times": {"this_property": ["r²SCAN single point with electric field gradients, 2 runs (14 atoms): 9 s (324 k-points) and 20 s (768 k-points) on 16 vCPUs (AMD EPYC).", "r²SCAN single point (14 atoms, 324 k-points): 13 s on 16 vCPUs (AMD EPYC).", "Together these used 11 vCPU-minutes."]}}